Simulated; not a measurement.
{"formula": "Ba3SrYb2Re2O12", "space_group": "Cm", "property": "orbital make-up of the electronic states", "method": {"name": "r²SCAN, with Löwdin's projections of the states", "program": "our DFT code", "known_error": "In our tests on 61 crystals, our DFT code and VASP agreed within 0.05 eV on a centre and 1 point on a share nine times in ten, but another choice of orbitals often changes a share by 10 to 60% of itself, and typically moves a centre by 0.1 eV, or by 0.3 for an early metal's d and 0.7 for a metal's p."}, "notes": ["Our DFT code projects the states on free atoms' orbitals, made orthogonal by Löwdin's method, and our own script averages over energy, so counts and shares are approximate.", "The values leave out spin–orbit coupling.", "The remaining notes are on the crystal's structure and ground state.", "r²SCAN binds trivalent Yb too weakly, by about 0.6 eV for each Yb atom beyond its usual error, and divalent YbCl₂ by 0.4, in our tests against measurement. It also puts Yb's filled 4f levels too high, which narrows the gap of a compound of divalent Yb or closes it.", "The magnetic orders were compared without spin–orbit coupling, which is strong on Re, and can change which is lowest.", "r²SCAN can give a metal moments that are too large, or that the real one lacks, and can choose the wrong order."], "caution": "The crystal's structure or ground state is in some doubt; see the notes after the results.", "structure": {"cell": {"a": 10.173, "b": 5.876, "c": 10.17, "beta": 109.35}, "sites": [["Ba", "2a", 0, 0, 0], ["Ba", "2a", 0.2498, 0, 0.7468], ["Ba", "2a", 0.4998, 0, 0.4973], ["Sr", "2a", 0.7486, 0, 0.2493], ["Yb", "2a", 0.1246, 0, 0.3723], ["Yb", "2a", 0.6253, 0, 0.8747], ["Re", "2a", 0.3757, 0, 0.1244], ["Re", "2a", 0.8745, 0, 0.6222], ["O", "2a", 0.2727, 0, 0.2546], ["O", "2a", 0.4782, 0, 0.9937], ["O", "2a", 0.7681, 0, 0.7506], ["O", "2a", 0.9749, 0, 0.4877], ["O", "4b", 0.0021, 0.2678, 0.2339], ["O", "4b", 0.2518, 0.2382, 0.0182], ["O", "4b", 0.253, 0.2652, 0.5107], ["O", "4b", 0.4981, 0.2664, 0.7334]], "relaxed_in": "r²SCAN", "starting_structure": "a calculated one from the Alexandria database"}, "values": {"filled_shells": null, "shares_at_the_fermi_level_percent": null}, "ground_state": {"method": "r²SCAN", "program": "our DFT code", "energy_above_hull_meV_per_atom": 8, "magnetic_order": "ferrimagnetic", "kind_of_order_is_decided_in_this_method": false}, "notes_on_the_results": {"notes": ["A run for this analysis departs from the ground state's: a moment differs by 1.35 μB. So one of the two isn't converged, or they are in different states. For that reason its figures, which follow, don't count as the crystal's values. Filled states per atom, of the shells that this analysis covers, with their centre, and in brackets their mean energies around the 10% and the 90% mark: Ba 5p, 5.9 electrons at −13.16 eV (−13.40 to −12.04); Yb 5d, 1.2 electrons at −4.85 eV (−7.04 to −2.04); Yb 4f, 13.4 electrons at −1.42 eV (−2.25 to −0.72); Re 5d, 4.2 electrons at −5.40 eV (−7.22 to −0.26); O 2p, 5.0 electrons at −4.59 eV (−6.85 to −3.01). Energies are from the Fermi level, and states are counted down to −12 eV, or −17 for Ba 5p. A shell may have gaps between its marks, and a little weight in a distant band can pull either one far out. The d shell of Yb is wide enough to take in part of its neighbours' states, so its count can be too high.", "A run for this analysis departs from the ground state's: a moment differs by 1.35 μB. So one of the two isn't converged, or they are in different states. For that reason its figures, which follow, don't count as the crystal's values. States at the Fermi level, per eV and per atom of each element: Ba 5d 0.062, Sr 4d 0.055, Yb 5d 0.048, Yb 4f 2.257, Re 5d 1.451 and O 2p 0.160. So the states there are 2% Ba 5d, 1% Sr 4d, 1% Yb 5d, 46% Yb 4f, 29% Re 5d, 19% O 2p and 2% in other orbitals. All the states, of both spins, per eV and atom: 0.492 at the Fermi level. Below it they average 0.474 over 0.3 eV and 0.583 over 1.5 eV, and above it 0.571 and 0.299. Within 1.5 eV of the Fermi level, and averaged over about 0.1 eV, that density is highest (2.31) at the lower end of that range. Unaveraged, it is under 0.002, as in a gap or a very light band, from about −1.29 to −0.99 eV.", "The remaining notes are on the crystal's structure and ground state.", "The crystal's relaxation began in space group R3m with 20 atoms in the primitive cell, and didn't keep that symmetry.", "The magnetic order is undecided, since the lowest states are too close to rank with confidence.", "With an open 4f shell on Yb, the crystal may really have a gap: in our tests r²SCAN left none in NaYbS₂, to which HSE06 gave 2.2 eV."]}, "run_times": {"this_property": ["Our DFT code, r²SCAN single point with density of states, 2 runs (20 atoms, 196 k-points, 1,183-point k-mesh for the density of states, spin-polarised): 24 to 33 min each on 16 vCPUs (Intel Xeon).", "Our DFT code, r²SCAN single point with density of states, 2 runs (20 atoms, 726 k-points, 1,183-point k-mesh for the density of states, spin-polarised): 40 to 45 min each on 32 vCPUs (Intel Xeon).", "Our DFT code, r²SCAN single point with density of states, with its SCF unconverged, 2 runs (20 atoms, 726 k-points, 1,183-point k-mesh for the density of states, spin-polarised): 21 to 29 min each on 16 vCPUs (Intel Xeon).", "Together these used 74 vCPU-hours.", "Of these, the runs added for the analysis of the shells (methods run: r²SCAN) used 36 vCPU-hours.", "Of these, the runs added for the analysis of the Fermi level (methods run: r²SCAN) used 38 vCPU-hours.", "A calculation may also rest on runs that weren't added for it."]}}